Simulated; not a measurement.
{"formula": "CrO2", "space_group": "P4_2/mnm", "property": "band gap", "method": {"name": "HSE06, without phonons or spin–orbit coupling", "program": "dft", "known_error": "In our tests HSE06 and r²SCAN disagreed on which magnets are half-metals, as on Co₂MnSi and Co₂FeSi, and we have no test of one spin's gap against measurement."}, "notes": ["HSE06 exaggerates a metal's splitting of the spins, and can make a half-metal of one that really has no such gap, or no moments.", "The calculation keeps the crystal's symmetry, so it could miss a gap that needs orbitals or charges to order, or atoms to pair.", "The remaining notes are on the crystal's structure and ground state.", "r²SCAN+U can choose the wrong magnetic order, or give one to a crystal that really has none."], "caution": "The crystal's structure or ground state is in some doubt; see the notes after the results.", "structure": {"cell": {"a": 4.41, "c": 2.925}, "sites": [["Cr", "2a", 0, 0, 0], ["O", "4f", 0.3025, 0.3025, 0]], "relaxed_in": "r²SCAN+U (U = 1 eV on Cr)", "starting_structure": "a calculated one from the Open Quantum Materials Database"}, "values": {"band_gap_eV": 0.0, "gap_of_one_spin_eV": 3.77, "sizes_of_the_largest_moments_within_atomic_spheres_μB": {"Cr": 1.87, "O": 0.13}}, "ground_state": {"method": "r²SCAN+U", "program": "dft", "energy_above_hull_meV_per_atom": 0, "band_gap_eV": 0.0, "magnetic_order": "ferromagnetic"}, "notes_on_the_results": {"notes": ["It is a half-metal in HSE06: the minority spin has a gap of 3.77 eV, with the Fermi level about 1.2 eV above the gap's lower edge.", "In r²SCAN+U it is a half-metal too.", "The remaining notes are on the crystal's structure and ground state.", "The crystal's relaxation began in space group Pnnm with 6 atoms in the primitive cell, and ended within 0.03 Å of the higher symmetry of space group P4_2/mnm.", "The crystal comes out as a metal with its U, which suits insulators: a U favours moments, and an order of charges or orbitals that would open a gap can be missed."]}, "run_times": {"this_property": ["HSE06 single point with band energies, 2 runs (6 atoms, 250 k-points, bands at 8 k-points, spin-polarised): 23 to 24 s each on 16 vCPUs (AMD EPYC).", "PBEsol+U single point, 6 runs (6 atoms, 54 k-points, spin-polarised): 4 to 5 s each on 4 vCPUs (AMD EPYC), summing to 28 s.", "PBEsol+U search for the lowest filling of the orbitals (6 atoms, 54 k-points, spin-polarised, light settings): 9 s on 4 vCPUs (AMD EPYC).", "Together these used 15 vCPU-minutes."]}}